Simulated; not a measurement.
{"formula": "FeCr2O4", "space_group": "Fd-3m", "property": "relaxed structure and ground state", "method": {"name": "r²SCAN0", "program": "dft", "in_general": "The crystal is relaxed with density functional theory in a plane-wave PAW code, using r²SCAN0, a hybrid of r²SCAN with a quarter of exact exchange, with spin. DFT starts from a learned potential's guess (PET-MAD or PET-OMat) where that lies near the starting structure, and from the starting structure too where the guess goes far. A few collinear magnetic orders are tried wherever a moment survives, and the relaxation keeps the starting symmetry unless such an order lowers it. All this is at 0 K, for perfectly ordered crystals, without zero-point energy, spin–orbit coupling, a Hubbard U or long-range dispersion forces. Here r²SCAN relaxes each crystal first and searches its magnetic orders. r²SCAN0 then relaxes it again on a coarser k-mesh, and its energy is corrected to the usual mesh by the change that r²SCAN shows between the two. In HSE06, where we tested it, that leaves an error of about 2 meV per atom in an insulator, and up to 20 in a metal. Where both functionals give a crystal no moments and a gap of over 0.15 eV, and r²SCAN shows that the coarser mesh displaces its structure, that is corrected in the same way."}, "structure": {"origin_choice": 2, "cell": {"a": 8.348}, "sites": [["Fe", "8a", 0.125, 0.125, 0.125], ["Cr", "16d", 0.5, 0.5, 0.5], ["O", "32e", 0.2629, 0.2629, 0.2629]], "relaxed_in": "r²SCAN0", "starting_structure": "a measured one from the Crystallography Open Database", "before_relaxation": {"space_group": "Fd-3m", "origin_choice": 2, "cell": {"a": 8.376}, "sites": [["Fe", "8a", 0.125, 0.125, 0.125], ["Cr", "16d", 0.5, 0.5, 0.5], ["O", "32e", 0.2627, 0.2627, 0.2627]]}}, "values": {"volume_Å3_per_atom": 10.39, "density_g_per_cm3": 5.11, "formation_energy_eV_per_atom": -2.446, "band_gap_eV": 4.28, "least_direct_gap_eV": 4.31, "magnetic_order": "antiferromagnetic", "net_spin_moment_μB_per_formula_unit": 0.0, "largest_atomic_spin_moment_μB": 3.37}, "measured": ["Measured at an unlisted temperature: a = 8.376 Å (Lenaz et al., Physics and Chemistry of Minerals, 2004; COD 9007325). The relaxed volume is 1.0% smaller. In the measured cell, the relaxed fractional coordinates put every atom within 0.01 Å of its measured place."], "notes_on_the_results": {"notes": ["Relaxed FeCr₂O₄: space group Fd-3m, 14 atoms in the primitive cell, 10.39 Å³ per atom, 5.11 g/cm³", "Neighbours: Fe has 4 O at 1.99 Å [FeO₄ tetrahedron]. Cr has 6 O at 1.99 Å [CrO₆ octahedron, angles 84 to 96°]. O has 3 Cr at 1.99 Å and 1 Fe at 1.99 Å. The shortest Cr–Cr distance is 2.95 Å, Fe–Cr 3.46 Å and Fe–Fe 3.61 Å.", "Formation energy: −2.446 eV per atom, from ferromagnetic bcc Fe (space group Im-3m), antiferromagnetic bcc Cr (space group Im-3m) and O₂ molecules.", "Magnetism: undecided, since the states that were compared may fill their orbitals differently. The results here are for the one that ends lowest, which is antiferromagnetic, with no net moment. That doubt is from r²SCAN's search. Spins are opposed in 7/12 of the Cr–Cr pairs at 2.95 Å and in 5/8 of the Cr–Fe pairs at 3.46 Å. The moments within atomic spheres, whose radii are about 0.4 of each atom's shortest bond and so grow with it, are Fe ±3.37, Cr ±2.47, O ±0.03 μB. r²SCAN searched the magnetic orders from 21 collinear starts, and its best with opposed spins was then relaxed in r²SCAN0, as were parallel spins. In r²SCAN0 it lies 29 meV per Fe or Cr atom below them.", "This state strains the crystal by up to 1.0% and shifts atoms by up to 0.03 Å, which is averaged out in the structure above.", "r²SCAN had relaxed the crystal to 10.40 Å³ per atom.", "Band gap (r²SCAN0): 4.28 eV, indirect. The least direct gap is 4.31 eV. That is in the zone of the magnetic cell, which is twice as large as the crystal's primitive cell and folds its bands. On this structure r²SCAN's gap is 0.76 eV, and its least direct gap is 0.78 eV."]}, "run_times": {"this_calculation": ["r²SCAN single point, 23 runs: from 4 s (14 atoms, 5×5×5 k-mesh, light settings) to 82 s (14 atoms, 5×5×5 k-mesh, spin-polarised, light settings) on 4 vCPUs, summing to 13 min.", "r²SCAN single point, 10 runs (28 atoms, spin-polarised): from 16 s (64 k-points, light settings) to 3.2 min (168 k-points) on 16 vCPUs, summing to 11 min.", "r²SCAN relaxation, 7 runs (spin-polarised): from 28 s (14 atoms, 245 k-points, 2 steps) to 13 min (28 atoms, 160 k-points, 14 steps) on 16 vCPUs, summing to 35 min.", "r²SCAN0 single point, 5 runs (spin-polarised): from 53 s (14 atoms, 4×4×4 k-mesh) to 21 min (28 atoms, 32 k-points) on 16 vCPUs, summing to 43 min.", "PBEsol+U single point, 4 runs (spin-polarised): from 7 s (14 atoms, 16 k-points) to 67 s (28 atoms, 15 k-points) on 4 vCPUs (Intel Xeon), summing to 2.3 min.", "PBEsol+U search for the lowest filling of the orbitals, 2 runs (spin-polarised, light settings): 63 s (14 atoms, 16 k-points) and 4.5 min (28 atoms, 15 k-points) on 4 vCPUs (Intel Xeon).", "r²SCAN0 relaxation, 2 runs (spin-polarised): 3.8 min (14 atoms, 4×4×4 k-mesh, 4 steps) and 2.2 h (28 atoms, 32 k-points, 7 steps) on 16 vCPUs.", "r²SCAN single point with band energies, 3 runs (28 atoms, 168 k-points, spin-polarised): from 6.0 min to 13 min (both of those: bands at 276 k-points) on 16 vCPUs, summing to 28 min.", "r²SCAN0 single point with band energies (28 atoms, 24 k-points, bands at 3 k-points, spin-polarised): 11 min on 16 vCPUs (Intel Xeon).", "Together these used 71 vCPU-hours."]}}